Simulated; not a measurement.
{"formula": "Zn2PN3", "space_group": "Cmc2_1", "property": "relaxed structure and ground state", "method": {"name": "optB86b-vdW", "program": "VASP 6.6.1", "in_general": "The crystal is relaxed with density functional theory in VASP, a plane-wave PAW code, using optB86b-vdW, a nonlocal van der Waals functional, with spin. DFT starts from a learned potential's guess (PET-MAD or PET-OMat) where that lies near the starting structure, and from the starting structure too where the guess goes far. A few collinear magnetic orders are tried wherever a moment survives, and the relaxation keeps the starting symmetry unless such an order lowers it. All this is at 0 K, for perfectly ordered crystals, without zero-point energy, spin–orbit coupling or a Hubbard U. VASP gives the energies, forces and stresses, and our own optimiser moves the atoms and the cell, with the stress corrected for the finite cutoff."}, "values": {"volume_Å3_per_atom": 10.56, "density_g_per_cm3": 5.34, "formation_energy_eV_per_atom": -0.497, "band_gap_eV": 2.63, "least_direct_gap_eV": 3.33, "magnetic_order": "none"}, "structure": {"cell": {"a": 9.346, "b": 5.464, "c": 4.965}, "sites": [["Zn", "8b", 0.1646, 0.159, 0], ["P", "4a", 0, 0.3401, 0.4858], ["N", "4a", 0, 0.38, 0.8325], ["N", "8b", 0.1451, 0.1956, 0.4024]], "relaxed_in": "optB86b-vdW", "starting_structure": "a calculated one from the Materials Project", "before_relaxation": {"space_group": "Cmc2_1", "cell": {"a": 9.332, "b": 5.45, "c": 4.93}, "sites": [["Zn", "8b", 0.1648, 0.1592, 0], ["P", "4a", 0, 0.3404, 0.4871], ["N", "4a", 0, 0.3821, 0.8326], ["N", "8b", 0.1441, 0.1962, 0.4048]]}}, "notes_on_the_results": {"notes": ["Relaxed Zn₂PN₃: space group Cmc2_1, 12 atoms in the primitive cell, 10.56 Å³ per atom, 5.34 g/cm³", "Neighbours: Zn has 4 N (2 at 2.01, 1 at 2.02 and 1 at 2.13 Å) [ZnN₄ tetrahedron, angles 105 to 114°]. P has 4 N (2 at 1.62, 1 at 1.71 and 1 at 1.73 Å). N1 has 2 P at 1.71 and 1.73 Å (124° apart) and 2 Zn at 2.13 Å. N2 has 1 P at 1.62 Å and 3 Zn (2 at 2.01 and 1 at 2.02 Å). The shortest Zn–Zn distance is 3.03 Å.", "Formation energy: −0.497 eV per atom, from hcp Zn (space group P6_3/mmc), black P (space group Cmce; measured enthalpies usually start from red P or else from white P, which lies higher) and N₂ molecules.", "Magnetism: no moments survive from a start with parallel spins.", "Band gap (optB86b-vdW): 2.63 eV, indirect, from a point near k = (1, 0.32, 0) to Γ. The least direct gap is 3.33 eV, at Γ. Here k is in the reciprocal axes of the conventional cell."]}, "run_times": {"this_calculation": ["VASP, optB86b-vdW single point, 2 runs (12 atoms): 42 s (48 k-points, spin-polarised, light settings) and 65 s (144 k-points) on 16 vCPUs (AMD EPYC).", "The learned potential PET-OMat, finite-difference Hessian to precondition DFT's relaxation (12 atoms): 14 s on 4 vCPUs (AMD EPYC).", "VASP, optB86b-vdW relaxation (12 atoms, 48 k-points, 3 steps): 1.7 min on 16 vCPUs (AMD EPYC).", "VASP, optB86b-vdW single point with band energies (12 atoms, 72 k-points, bands at 135 k-points): 92 s on 16 vCPUs (Intel Xeon).", "Together these used 81 vCPU-minutes."]}}